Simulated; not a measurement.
{"formula": "HfTiO4", "space_group": "P2_12_12", "property": "phonon spectrum", "method": {"name": "harmonic phonons by finite displacements in r²SCAN", "program": "The DFT code for the forces and phonopy 4.13 for the interpolation, with our own scripts for the force constants and sums", "known_error": "In our tests of r²SCAN on insulators without moments, the highest optical frequency at Γ, without any longitudinal shift, was typically 1.3% from the measured one (91 crystals) and the entropy at 298 K 1.2% (62), with nine in ten within about 6 and 4%, but one soft polar mode was 30% too low."}, "notes": ["The force constants are from frozen waves at 10 distinct wavevectors, on a superlattice that is at least 11 Å across.", "The LO–TO splitting is from Born charges and ε∞ found by perturbation theory with r²SCAN.", "The sums over the modes are given whether or not the crystal survives to each temperature, and leave out anharmonicity and thermal expansion.", "An instability between the calculated wavevectors could be missed, as could a weak one to a uniform strain.", "The Debye temperature is that of a Debye spectrum with the same mean frequency, and can lie far from the usual one, which rests on the sound waves.", "The dispersion's lines are in the reciprocal axes of the conventional cell, and run from Γ up to the wave that doubles the primitive cell. A point with * is interpolated, which is least sure for the lowest branches, and can make a real mode imaginary. At ζ = 0 the longitudinal modes have their shift for that direction.", "Wavevectors q are in the reciprocal axes of the conventional cell.", "The values leave out spin–orbit coupling.", "The remaining notes are on the crystal's structure and ground state.", "In a wide-gap oxide of Ti, V, Nb, Ta, Mo or W, the gap in r²SCAN is typically 0 to 15% below the measured edge of absorption, by our tests."], "structure": {"cell": {"a": 4.707, "b": 5.083, "c": 5.635}, "sites": [["Hf", "2a", 0, 0, 0.0805], ["Ti", "2b", 0, 0.5, 0.4276], ["O", "4c", 0.2192, 0.3393, 0.147], ["O", "4c", 0.2358, 0.8246, 0.3748]], "relaxed_in": "r²SCAN", "starting_structure": "a calculated one from the Materials Project"}, "values": {"has_imaginary_modes": false, "highest_frequency_cm-1": 803, "optical_frequencies_at_gamma_cm-1": [102, 112, 139, 165, 166, 183, 191, 220, 245, 266, 272, 303, 324, 326, 340, 358, 374, 409, 410, 420, 427, 444, 454, 480, 493, 498, 513, 589, 604, 630, 656, 693, 800], "frequencies_at_zone_boundary_cm-1": {"q = (0, 0, 1/2)": [69, 70, 96, 107, 133, 149, 169, 180, 215, 218, 248, 260, 270, 296, 308, 308, 335, 340, 356, 395, 397, 415, 432, 433, 434, 459, 494, 503, 525, 590, 614, 621, 651, 669, 781, 781], "q = (1/2, 0, 1/2)": [76, 76, 124, 124, 143, 143, 206, 206, 224, 224, 252, 252, 292, 292, 306, 306, 330, 330, 358, 358, 422, 422, 428, 428, 446, 446, 474, 474, 538, 538, 602, 602, 671, 671, 788, 788], "q = (1/2, 1/2, 0)": [79, 79, 80, 80, 153, 153, 178, 178, 231, 231, 265, 265, 280, 280, 319, 319, 328, 328, 340, 340, 407, 407, 410, 410, 477, 477, 493, 493, 518, 518, 551, 551, 725, 725, 766, 766], "q = (0, 1/2, 0)": [84, 84, 105, 105, 125, 125, 196, 196, 220, 220, 252, 252, 282, 282, 318, 318, 347, 347, 375, 375, 417, 417, 427, 427, 454, 454, 484, 484, 506, 506, 593, 593, 735, 735, 758, 758], "q = (0, 1/2, 1/2)": [90, 90, 119, 119, 148, 148, 205, 205, 230, 230, 266, 266, 283, 283, 306, 306, 355, 355, 376, 376, 410, 410, 424, 424, 467, 467, 481, 481, 509, 509, 586, 586, 734, 734, 757, 757], "q = (1/2, 1/2, 1/2)": [91, 91, 107, 107, 128, 128, 146, 146, 236, 236, 271, 271, 295, 295, 320, 320, 341, 341, 356, 356, 414, 414, 424, 424, 459, 459, 478, 478, 530, 530, 537, 537, 726, 726, 751, 751], "q = (1/2, 0, 0)": [96, 96, 113, 113, 156, 156, 202, 202, 232, 232, 244, 244, 268, 268, 307, 307, 335, 335, 367, 367, 389, 389, 454, 454, 472, 472, 489, 489, 506, 506, 581, 581, 708, 708, 799, 799]}, "dispersion_cm-1": {"(ζ, 0, 0)": {"ζ = 0": [0, 0, 0, 112, 125, 139, 165, 168, 183, 216, 245, 266, 272, 291, 303, 324, 340, 358, 374, 376, 409, 410, 421, 427, 454, 473, 493, 498, 513, 589, 604, 628, 656, 693, 796, 800], "ζ = 1/4*": [55, 67, 94, 117, 149, 161, 166, 179, 194, 215, 253, 257, 283, 288, 306, 306, 333, 352, 362, 378, 395, 396, 415, 442, 464, 485, 489, 501, 513, 556, 588, 595, 689, 701, 791, 802], "ζ = 1/2": [96, 96, 113, 113, 156, 156, 202, 202, 232, 232, 244, 244, 268, 268, 307, 307, 335, 335, 367, 367, 389, 389, 454, 454, 472, 472, 489, 489, 506, 506, 581, 581, 708, 708, 799, 799]}, "(0, ζ, 0)": {"ζ = 0": [0, 0, 0, 102, 112, 146, 166, 180, 191, 220, 238, 245, 272, 303, 323, 326, 340, 358, 372, 409, 410, 420, 427, 444, 444, 474, 480, 493, 498, 589, 591, 630, 656, 693, 762, 800], "ζ = 1/4*": [55, 61, 98, 103, 143, 147, 159, 175, 199, 221, 233, 262, 277, 289, 314, 329, 342, 361, 377, 381, 409, 418, 422, 450, 452, 457, 476, 493, 506, 532, 597, 608, 701, 719, 755, 788], "ζ = 1/2": [84, 84, 105, 105, 125, 125, 196, 196, 220, 220, 252, 252, 282, 282, 318, 318, 347, 347, 375, 375, 417, 417, 427, 427, 454, 454, 484, 484, 506, 506, 593, 593, 735, 735, 758, 758]}, "(0, 0, ζ)": {"ζ = 0": [0, 0, 0, 102, 112, 139, 165, 166, 183, 191, 220, 266, 272, 284, 303, 324, 326, 358, 374, 384, 409, 410, 420, 444, 454, 480, 493, 497, 513, 589, 604, 630, 656, 661, 764, 800], "ζ = 1/4*": [47, 49, 94, 98, 124, 127, 164, 179, 196, 204, 242, 264, 278, 281, 307, 314, 332, 349, 365, 387, 409, 412, 420, 436, 446, 477, 486, 510, 514, 590, 609, 626, 653, 665, 768, 795], "ζ = 1/2": [69, 70, 96, 107, 133, 149, 169, 180, 215, 218, 248, 260, 270, 296, 308, 308, 335, 340, 356, 395, 397, 415, 432, 433, 434, 459, 494, 503, 525, 590, 614, 621, 651, 669, 781, 781]}}, "density_of_states": {"bin_width_cm-1": 50, "percent_of_modes": [0, 6, 9, 6, 8, 10, 11, 8, 9, 11, 5, 5, 1, 2, 4, 5, 0]}, "mean_frequency_cm-1": 370, "mean_frequency_by_element_cm-1": {"Hf": 156, "Ti": 290, "O": 444}, "debye_temperature_of_the_mean_frequency_K": 710, "widest_gap_cm-1": 21, "branch_groups": [{"branches": 32, "range_cm-1": [0, 630], "kinetic_energy_percent": {"O": 63, "Hf": 19, "Ti": 18}}, {"branches": 2, "range_cm-1": [651, 736], "kinetic_energy_percent": {"O": 96}}, {"branches": 2, "range_cm-1": [751, 803], "kinetic_energy_percent": {"O": 92}}], "zero_point_energy_meV_per_atom": 68.9, "vibrational_free_energy_meV_per_atom": {"50 K": 69, "100 K": 67, "200 K": 59, "298 K": 44, "600 K": -38, "1000 K": -202}, "vibrational_entropy_J_per_K_mol_atoms": {"50 K": 1.1, "100 K": 4.1, "200 K": 11.5, "298 K": 18.2, "600 K": 33.1, "1000 K": 45.2}, "isochoric_heat_capacity_J_per_K_mol_atoms": {"50 K": 2.4, "100 K": 6.9, "200 K": 14.6, "298 K": 18.8, "600 K": 23.0, "1000 K": 24.2}, "isochoric_specific_heat_at_298_K_J_per_g_K": 0.389, "mean_on_site_force_constant_N_per_m": {"Hf": 373, "Ti": 297, "O": 213}, "rms_displacement_along_one_axis_at_298_K_Å": {"Hf": 0.06, "Ti": 0.071, "O": 0.073}, "rms_displacement_along_one_axis_at_0_K_Å": {"Hf": 0.028, "Ti": 0.041, "O": 0.053}, "rms_displacement_by_axis_at_298_K_Å": {"Hf": {"a": 0.059, "b": 0.058, "c": 0.064}, "Ti": {"a": 0.073, "b": 0.074, "c": 0.064}, "O": {"a": 0.073, "b": 0.071, "c": 0.073}}}, "ground_state": {"method": "r²SCAN", "program": "dft", "energy_above_hull_meV_per_atom": 44, "magnetic_order": "none"}, "notes_on_the_results": {"notes": ["The optical frequencies at Γ are without the shift of the longitudinal modes, which takes none above the highest.", "The zone's boundary is listed only where a wave doubles the cell. The softest mode there has 83% of its kinetic energy on Hf and 10% on Ti. Hf moves furthest.", "The remaining notes are on the crystal's structure and ground state.", "Another structure of this formula, one from the Materials Project in space group P1, lies 15 meV per atom below the crystal."]}, "run_times": {"this_property": ["r²SCAN single point, 21 runs (12 atoms, 128 k-points): 19 to 47 s each on 4 vCPUs (AMD EPYC), summing to 11 min.", "r²SCAN single point, 55 runs (24 atoms, 64 k-points): 18 to 37 s each on 16 vCPUs, summing to 23 min.", "r²SCAN single point, 45 runs: from 9 s (24 atoms, 4×4×4 k-mesh) to 62 s (48 atoms, 32 k-points) on 16 vCPUs, summing to 18 min.", "r²SCAN DFPT permittivity and Born charges with their ground state (12 atoms, 72 k-points, further k-points of its own for the field's response): 23 s on 4 vCPUs (Intel Xeon Platinum 8375C).", "phonopy, phonon spectrum and thermal properties from given force constants (12 atoms): 5 s on 4 vCPUs (Intel Xeon).", "phonopy, phonon density of states from given force constants (12 atoms): 2 s on 4 vCPUs (Intel Xeon).", "phonopy, phonon dispersion from given force constants (12 atoms): 1 s on 4 vCPUs (Intel Xeon).", "Together these used 12 vCPU-hours."]}}